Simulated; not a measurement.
{"formula": "Cs2LaGdO4", "space_group": "P-3m1", "property": "electric field gradients and quadrupole couplings", "method": {"name": "r²SCAN", "program": "dft", "known_error": "In our tests on 74 crystals, none a known magnet or with a U, 83 quadrupole couplings lay typically 10% from the measured ones, but small ones can be far off, and in four salts with nearly degenerate d orbitals Fe's Mössbauer splittings were mostly 1.6 to 3 times too large."}, "notes": ["The gradients are for atoms at rest. Vzz is the tensor's principal value of largest size. A coupling is the size of eQVzz/h, for the isotope's tabulated quadrupole moment Q (Stone, IAEA, INDC(NDS)-0833, 2021). A site's number counts its element's sites in the structure's order.", "Spin–orbit coupling is left out, which can move the gradients at and beside Gd. In our tests it moved some heavy elements' by next to nothing, and Bi's in Bi₂Se₃ by over half.", "The gradient at Gd is less sure than the known error says: in our tests on three metals, Gd's was 0.4 to 1.6 times the measured one.", "The gradients are those of the magnetic state, whose order, uneven filling of the orbitals or slight distortion can give a site a gradient or an asymmetry that the structure's symmetry forbids. Where it makes a site's atoms differ, the largest is given. An NQR line leaves out the hyperfine field of that order, which would split it.", "The remaining notes are on the crystal's structure and ground state.", "The gap in r²SCAN is typically 20 to 30% too narrow, by our tests.", "r²SCAN can choose the wrong magnetic order, or give one to a crystal that really has none."], "structure": {"cell": {"a": 3.678, "c": 13.742}, "sites": [["Cs", "2d", "1/3", "2/3", 0.2538], ["La", "1a", 0, 0, 0], ["Gd", "1b", 0, 0, 0.5], ["O", "2d", "1/3", "2/3", 0.5808], ["O", "2d", "1/3", "2/3", 0.9114]], "relaxed_in": "r²SCAN", "starting_structure": "a calculated one from the Open Quantum Materials Database"}, "values": {"sites": {"Cs": {"Vzz_1e21_V_per_m2": -21.8, "asymmetry": 0.0, "isotope": "133Cs", "quadrupole_coupling_size_MHz": 1.81, "highest_NQR_line_MHz": 0.388}, "La": {"Vzz_1e21_V_per_m2": 16.4, "asymmetry": 0.0, "Vzz_axis": "along c", "isotope": "139La", "quadrupole_coupling_size_MHz": 81.7, "highest_NQR_line_MHz": 17.5}, "Gd": {"Vzz_1e21_V_per_m2": 24.5, "asymmetry": 0.0, "isotope": "155Gd", "quadrupole_coupling_size_MHz": 754, "highest_NQR_line_MHz": 377}, "O1": {"Vzz_1e21_V_per_m2": -0.051, "asymmetry": 0.21, "isotope": "17O", "quadrupole_coupling_size_MHz": 0.031, "highest_NQR_line_MHz": 0.009}, "O2": {"Vzz_1e21_V_per_m2": 1.16, "asymmetry": 0.0, "isotope": "17O", "quadrupole_coupling_size_MHz": 0.717, "highest_NQR_line_MHz": 0.215}}}, "ground_state": {"method": "r²SCAN", "program": "dft", "energy_above_hull_meV_per_atom": 16, "magnetic_order": "antiferromagnetic"}, "run_times": {"this_property": ["r²SCAN single point with electric field gradients (16 atoms, 144 k-points, spin-polarised): 50 s on 16 vCPUs (Intel Xeon)."]}}